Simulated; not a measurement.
{"formula": "YO(NO3)", "space_group": "Pcca", "property": "phonon spectrum", "method": {"name": "harmonic phonons by finite displacements in r²SCAN+rVV10", "program": "The DFT code for the forces and phonopy 4.13 for the interpolation, with our own scripts for the force constants and sums", "known_error": "In our tests of r²SCAN on insulators without moments, the highest optical frequency at Γ, without any longitudinal shift, was typically 1.3% from the measured one (91 crystals) and the entropy at 298 K 1.2% (62), with nine in ten within about 6 and 4%, but one soft polar mode was 30% too low."}, "notes": ["The force constants are from frozen waves at 8 distinct wavevectors, on a superlattice that is at least 10 Å across.", "The LO–TO splitting is from Born charges and ε∞ found by perturbation theory with r²SCAN.", "The optical frequencies at Γ are without the shift of the longitudinal modes.", "The sums over the modes are given whether or not the crystal survives to each temperature, and leave out anharmonicity and thermal expansion.", "An instability between the calculated wavevectors could be missed, as could a weak one to a uniform strain.", "The Debye temperature is that of a Debye spectrum with the same mean frequency, and can lie far from the usual one, which rests on the sound waves.", "The dispersion's lines are in the reciprocal axes of the conventional cell, and run from Γ up to the wave that doubles the primitive cell. A point with * is interpolated, which is least sure for the lowest branches, and can make a real mode imaginary. At ζ = 0 the longitudinal modes have their shift for that direction.", "Wavevectors q are in the reciprocal axes of the conventional cell.", "The remaining notes are on the crystal's structure and ground state.", "The gap in r²SCAN+rVV10 is typically 20 to 30% too narrow, by our tests."], "caution": "Some of these results are doubtful; see the notes after them.", "values": {"has_imaginary_modes": false, "highest_frequency_cm-1": 1665, "optical_frequencies_at_gamma_cm-1": [59, 94, 103, 108, 113, 113, 124, 130, 155, 159, 165, 172, 172, 175, 181, 181, 182, 184, 188, 190, 195, 202, 204, 205, 225, 230, 233, 253, 270, 277, 278, 280, 280, 321, 327, 345, 369, 379, 383, 429, 542, 546, 548, 620, 627, 685, 685, 686, 690, 717, 719, 722, 724, 822, 823, 823, 823, 1044, 1045, 1053, 1064, 1211, 1211, 1212, 1214, 1578, 1580, 1596, 1654], "highest_longitudinal_frequency_at_gamma_cm-1": 1665, "frequencies_at_zone_boundary_cm-1": {"q = (0, 1/2, 0)": [35, 44, 51, 57, 79, 86, 115, 115, 116, 119, 136, 158, 163, 163, 163, 172, 174, 176, 180, 180, 182, 189, 195, 204, 204, 206, 218, 227, 235, 246, 255, 270, 276, 277, 278, 279, 326, 328, 344, 369, 379, 383, 429, 542, 548, 607, 620, 627, 685, 685, 686, 690, 716, 719, 723, 725, 822, 823, 823, 823, 1044, 1045, 1064, 1069, 1210, 1211, 1212, 1216, 1578, 1580, 1654, 1665], "q = (0, 0, 1/2)": [79, 79, 106, 106, 120, 120, 125, 125, 127, 127, 148, 148, 158, 158, 172, 172, 175, 175, 183, 183, 185, 185, 203, 203, 209, 209, 226, 226, 235, 235, 244, 244, 247, 247, 266, 266, 338, 338, 377, 377, 462, 462, 471, 471, 581, 581, 592, 592, 686, 686, 687, 687, 720, 720, 724, 724, 824, 824, 825, 825, 1044, 1044, 1054, 1054, 1221, 1221, 1241, 1241, 1580, 1580, 1612, 1612], "q = (1/2, 1/2, 0)": [79, 79, 108, 108, 111, 111, 125, 125, 125, 125, 142, 142, 170, 170, 171, 171, 177, 177, 184, 184, 190, 190, 192, 192, 216, 216, 228, 228, 232, 232, 244, 244, 253, 253, 257, 257, 354, 354, 381, 381, 416, 416, 496, 496, 584, 584, 589, 589, 686, 686, 687, 687, 721, 721, 723, 723, 824, 824, 825, 825, 1045, 1045, 1053, 1053, 1224, 1224, 1231, 1231, 1582, 1582, 1612, 1612], "q = (0, 1/2, 1/2)": [90, 90, 105, 105, 111, 111, 124, 124, 127, 127, 141, 141, 171, 171, 175, 175, 176, 176, 184, 184, 185, 185, 190, 190, 211, 211, 226, 226, 237, 237, 241, 241, 255, 255, 259, 259, 340, 340, 377, 377, 462, 462, 473, 473, 575, 575, 593, 593, 685, 685, 687, 687, 719, 719, 725, 725, 824, 824, 825, 825, 1045, 1045, 1054, 1054, 1228, 1228, 1230, 1230, 1583, 1583, 1611, 1611], "q = (1/2, 0, 0)": [93, 93, 96, 96, 115, 115, 124, 124, 130, 130, 149, 149, 160, 160, 170, 170, 172, 172, 189, 189, 193, 193, 202, 202, 208, 208, 225, 225, 236, 236, 243, 243, 247, 247, 258, 258, 355, 355, 381, 381, 414, 414, 495, 495, 588, 588, 590, 590, 685, 685, 687, 687, 720, 720, 723, 723, 824, 824, 826, 826, 1045, 1045, 1053, 1053, 1219, 1219, 1241, 1241, 1578, 1578, 1613, 1613], "q = (1/2, 0, 1/2)": [112, 112, 112, 112, 127, 127, 127, 127, 141, 141, 141, 141, 161, 161, 161, 161, 178, 178, 178, 178, 187, 187, 187, 187, 207, 207, 207, 207, 242, 242, 242, 242, 261, 261, 261, 261, 400, 400, 400, 400, 477, 477, 477, 477, 555, 555, 555, 555, 686, 686, 686, 686, 722, 722, 722, 722, 823, 823, 823, 823, 1048, 1048, 1048, 1048, 1231, 1231, 1231, 1231, 1592, 1592, 1592, 1592], "q = (1/2, 1/2, 1/2)": [112, 112, 112, 112, 123, 123, 123, 123, 142, 142, 142, 142, 160, 160, 160, 160, 174, 174, 174, 174, 190, 190, 190, 190, 208, 208, 208, 208, 242, 242, 242, 242, 263, 263, 263, 263, 400, 400, 400, 400, 477, 477, 477, 477, 555, 555, 555, 555, 686, 686, 686, 686, 722, 722, 722, 722, 823, 823, 823, 823, 1048, 1048, 1048, 1048, 1230, 1230, 1230, 1230, 1592, 1592, 1592, 1592]}, "dispersion_cm-1": {"(ζ, 0, 0)": {"ζ = 0": [0, 0, 0, 60, 94, 103, 113, 113, 120, 124, 138, 155, 159, 165, 172, 172, 175, 181, 181, 182, 184, 188, 190, 195, 204, 205, 211, 225, 230, 233, 253, 270, 277, 278, 280, 280, 321, 345, 361, 369, 379, 383, 538, 542, 546, 548, 620, 627, 685, 685, 686, 690, 719, 719, 722, 725, 822, 823, 823, 827, 1044, 1045, 1053, 1064, 1211, 1211, 1212, 1268, 1578, 1580, 1596, 1654], "ζ = 1/4*": [50, 53, 78, 91, 110, 112, 117, 123, 123, 125, 148, 149, 151, 155, 166, 171, 175, 183, 185, 188, 188, 196, 196, 197, 199, 212, 217, 221, 228, 233, 245, 260, 264, 264, 270, 275, 345, 362, 369, 370, 386, 390, 515, 530, 557, 564, 611, 616, 685, 686, 686, 689, 720, 721, 721, 725, 823, 823, 824, 827, 1044, 1047, 1049, 1060, 1215, 1216, 1221, 1260, 1577, 1589, 1589, 1640], "ζ = 1/2": [93, 93, 96, 96, 115, 115, 124, 124, 130, 130, 149, 149, 160, 160, 170, 170, 172, 172, 189, 189, 193, 193, 202, 202, 208, 208, 225, 225, 236, 236, 243, 243, 247, 247, 258, 258, 355, 355, 381, 381, 414, 414, 495, 495, 588, 588, 590, 590, 685, 685, 687, 687, 720, 720, 723, 723, 824, 824, 826, 826, 1045, 1045, 1053, 1053, 1219, 1219, 1241, 1241, 1578, 1578, 1613, 1613]}, "(0, ζ, 0)": {"ζ = 0": [0, 0, 0, 59, 94, 103, 108, 113, 113, 124, 130, 155, 159, 165, 172, 172, 175, 181, 181, 182, 184, 190, 195, 202, 204, 205, 225, 230, 230, 233, 253, 270, 277, 278, 280, 280, 326, 327, 345, 369, 379, 383, 429, 542, 548, 608, 620, 627, 685, 685, 686, 690, 717, 719, 722, 725, 822, 823, 823, 823, 1044, 1045, 1064, 1069, 1211, 1211, 1212, 1214, 1578, 1580, 1654, 1665], "ζ = 1/4*": [23, 28, 35, 59, 88, 94, 113, 113, 116, 121, 133, 159, 161, 164, 169, 172, 173, 175, 181, 182, 182, 190, 195, 203, 204, 205, 222, 228, 235, 239, 254, 270, 277, 278, 279, 280, 326, 327, 345, 369, 379, 383, 429, 542, 548, 608, 620, 627, 685, 685, 686, 690, 716, 719, 722, 725, 822, 823, 823, 823, 1044, 1045, 1064, 1069, 1210, 1211, 1212, 1215, 1578, 1580, 1654, 1665], "ζ = 1/2": [35, 44, 51, 57, 79, 86, 115, 115, 116, 119, 136, 158, 163, 163, 163, 172, 174, 176, 180, 180, 182, 189, 195, 204, 204, 206, 218, 227, 235, 246, 255, 270, 276, 277, 278, 279, 326, 328, 344, 369, 379, 383, 429, 542, 548, 607, 620, 627, 685, 685, 686, 690, 716, 719, 723, 725, 822, 823, 823, 823, 1044, 1045, 1064, 1069, 1210, 1211, 1212, 1216, 1578, 1580, 1654, 1665]}, "(0, 0, ζ)": {"ζ = 0": [0, 0, 0, 59, 94, 103, 108, 113, 121, 130, 132, 155, 159, 165, 172, 172, 175, 181, 181, 182, 184, 188, 190, 195, 202, 205, 211, 225, 233, 233, 253, 271, 277, 278, 280, 280, 321, 327, 345, 369, 379, 429, 525, 542, 546, 548, 620, 627, 685, 685, 686, 690, 717, 719, 724, 725, 822, 823, 823, 827, 1044, 1045, 1053, 1064, 1211, 1211, 1214, 1269, 1578, 1580, 1596, 1654], "ζ = 1/4*": [41, 52, 91, 91, 109, 115, 115, 115, 124, 126, 142, 144, 152, 161, 163, 168, 178, 181, 186, 189, 192, 193, 196, 196, 198, 215, 216, 219, 226, 236, 247, 259, 264, 267, 268, 281, 328, 335, 372, 378, 383, 438, 515, 522, 546, 568, 609, 616, 685, 686, 686, 689, 718, 720, 724, 724, 823, 823, 823, 827, 1044, 1048, 1049, 1060, 1216, 1217, 1220, 1261, 1578, 1588, 1589, 1640], "ζ = 1/2": [79, 79, 106, 106, 120, 120, 125, 125, 127, 127, 148, 148, 158, 158, 172, 172, 175, 175, 183, 183, 185, 185, 203, 203, 209, 209, 226, 226, 235, 235, 244, 244, 247, 247, 266, 266, 338, 338, 377, 377, 462, 462, 471, 471, 581, 581, 592, 592, 686, 686, 687, 687, 720, 720, 724, 724, 824, 824, 825, 825, 1044, 1044, 1054, 1054, 1221, 1221, 1241, 1241, 1580, 1580, 1612, 1612]}}, "density_of_states": {"bin_width_cm-1": 100, "percent_of_modes": [4, 29, 17, 6, 4, 6, 7, 6, 6, 0, 6, 0, 6, 0, 0, 4, 2]}, "mean_frequency_cm-1": 506, "mean_frequency_by_element_cm-1": {"Y": 193, "N": 938, "O": 477}, "debye_temperature_of_the_mean_frequency_K": 971, "widest_gap_cm-1": 307, "branch_groups": [{"branches": 36, "range_cm-1": [0, 282], "kinetic_energy_percent": {"O": 61, "Y": 32}}, {"branches": 12, "range_cm-1": [321, 627], "kinetic_energy_percent": {"O": 94}}, {"branches": 4, "range_cm-1": [685, 690], "kinetic_energy_percent": {"O": 91}}, {"branches": 4, "range_cm-1": [716, 726], "kinetic_energy_percent": {"O": 95}}, {"branches": 4, "range_cm-1": [822, 827], "kinetic_energy_percent": {"N": 76, "O": 24}}, {"branches": 4, "range_cm-1": [1043, 1069], "kinetic_energy_percent": {"O": 93}}, {"branches": 4, "range_cm-1": [1210, 1269], "kinetic_energy_percent": {"N": 73, "O": 27}}, {"branches": 4, "range_cm-1": [1576, 1665], "kinetic_energy_percent": {"N": 63, "O": 37}}], "zero_point_energy_meV_per_atom": 94.2, "vibrational_free_energy_meV_per_atom": {"50 K": 94, "100 K": 93, "200 K": 84, "298 K": 69, "600 K": -9, "1000 K": -164}, "vibrational_entropy_J_per_K_mol_atoms": {"50 K": 1.1, "100 K": 4.6, "200 K": 11.9, "298 K": 17.8, "600 K": 31.1, "1000 K": 42.5}, "isochoric_heat_capacity_J_per_K_mol_atoms": {"50 K": 2.8, "100 K": 7.8, "200 K": 13.2, "298 K": 16.4, "600 K": 21.2, "1000 K": 23.3}, "isochoric_specific_heat_at_298_K_J_per_g_K": 0.589, "mean_on_site_force_constant_N_per_m": {"Y": 240, "N": 934, "O": 338}, "rms_displacement_along_one_axis_at_298_K_Å": {"Y": 0.071, "N": 0.088, "O": 0.107}, "rms_displacement_along_one_axis_at_0_K_Å": {"Y": 0.035, "N": 0.052, "O": 0.063}, "rms_displacement_by_axis_at_298_K_Å": {"Y": {"a": 0.066, "b": 0.079, "c": 0.066}, "N": {"a": 0.09, "b": 0.083, "c": 0.091}, "O": {"a": 0.108, "b": 0.102, "c": 0.11}}}, "structure": {"cell": {"a": 5.449, "b": 9.186, "c": 5.45}, "sites": [["Y", "4c", 0, 0.1228, 0.25], ["N", "4c", 0, 0.6435, 0.25], ["O", "4c", 0, 0.5136, 0.25], ["O", "4d", 0.25, 0, 0.0105], ["O", "8f", 0.1404, 0.2823, 0.8926]], "relaxed_in": "r²SCAN+rVV10", "starting_structure": "a calculated one from the Alexandria database"}, "ground_state": {"method": "r²SCAN+rVV10", "program": "dft", "energy_above_hull_meV_per_atom": 0, "magnetic_order": "none"}, "notes_on_the_results": {"notes": ["The zone's boundary is listed only where a wave doubles the cell. The softest mode there has 62% of its kinetic energy on Y and 33% on O, and moves the atoms mostly along c.", "The displacements are rough, since they rest on long waves that slide layers, chains or molecules past one another.", "The remaining notes are on the crystal's structure and ground state.", "The crystal's relaxation moved far from the starting structure.", "Only estimates put some other structures of this formula higher, so one may still be lower. They rest partly on a stored DFT result in the DFT code's r²SCAN, shifted by a fit to the scale of the DFT code's r²SCAN+rVV10, and partly on a structure that a learned potential relaxed, and DFT didn't."]}, "run_times": {"this_property": ["r²SCAN+rVV10 single point (24 atoms, 64 k-points): 18 s on 4 vCPUs (AMD EPYC).", "r²SCAN+rVV10 single point, 89 runs: from 8 s (24 atoms, 64 k-points) to 33 s (48 atoms, 32 k-points) on 16 vCPUs, summing to 26 min.", "r²SCAN DFPT permittivity and Born charges with their ground state (24 atoms, 36 k-points, further k-points of its own for the field's response): 15 s on 16 vCPUs (AMD EPYC).", "phonopy, phonon spectrum and thermal properties from given force constants (24 atoms): 4 s on 4 vCPUs (AMD EPYC).", "phonopy, phonon density of states from given force constants (24 atoms): 2 s on 4 vCPUs (AMD EPYC).", "phonopy, phonon dispersion from given force constants (24 atoms): 2 s on 4 vCPUs (AMD EPYC).", "Together these used 6.9 vCPU-hours."]}}